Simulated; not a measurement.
{"series": "Exchange of hydroxide, oxide or water for HF, to give M(III) with 1 × fluoride, at a net charge of 0", "what_changes": "the element M", "about": "These values are gathered from the members' own records, and the series may have further members that aren't given here. A pair of members is compared in the methods that have both. The methods disagree on it if two put it in opposite orders, each by more than any stated margin, and it's otherwise too close to tell if one is within that margin. Signs are counted likewise. A percentage is null where the mean size is within the margin. Agreement between methods doesn't show that they're right.", "quantities": [{"quantity": "log₁₀ K of exchange, with 12 outer waters", "methods_and_checks": ["Single points in def2-TZVPD and SMD water, with any CCSD(T) in a local approximation (DLPNO) and near its basis limit, on B3LYP-D4's structures and vibrations of the lowest forms that a learned potential proposed, at 25 °C. Any CCSD(T) has ωB97M-V's outer waters. All methods share their arrangements, which scatter by about 6 kJ/mol a solute, so small differences between members may be chance. We found too few measured constants of this sort to check it. As a rough guide, this is the check of our binding constants. Against 553 binding constants that were measured, or follow from measured constants, ωB97M-V's values with 12 outer waters were 2.5 powers of ten off on average (50% of their mean size), with a mean error of +1.8."], "members": [{"member": "B", "note": "[B(OH)₃] + HF ⇌ [BF(OH)₂(H₂O)].", "ωB97M-V": 1.5, "PBE0-D3(BJ)": 0.9, "r²SCAN-D4": 0.7}, {"member": "Sb", "note": "[Sb(OH)₃] + HF ⇌ [SbF(OH)₂(H₂O)].", "ωB97M-V": 4.0, "PBE0-D3(BJ)": 1.9, "r²SCAN-D4": 2.2, "CCSD(T)": 2.3}], "agreement": {"margin": 0.5, "all methods": {"on_each_member's_sign": {"agree": 2, "disagree": 0}, "on_each_pair's_order": {"agree": 1, "disagree": 0}}, "PBE0-D3(BJ) against ωB97M-V": {"on_each_member's_sign": {"agree": 2, "disagree": 0}, "on_each_pair's_order": {"agree": 1, "disagree": 0}, "mean_difference": -1.35, "mean_absolute_difference_as_percent_of_the_mean_size": 49.1, "mean_absolute_difference_in_changes_between_members_as_percent_of_their_mean_size": 60.0}, "r²SCAN-D4 against ωB97M-V": {"on_each_member's_sign": {"agree": 2, "disagree": 0}, "on_each_pair's_order": {"agree": 1, "disagree": 0}, "mean_difference": -1.3, "mean_absolute_difference_as_percent_of_the_mean_size": 47.3, "mean_absolute_difference_in_changes_between_members_as_percent_of_their_mean_size": 40.0}}}, {"quantity": "log₁₀ K of exchange, with no outer waters", "methods_and_checks": ["Single points in def2-TZVPD and SMD water, with any CCSD(T) in a local approximation (DLPNO) and near its basis limit, on B3LYP-D4's structures and vibrations of the lowest forms that a learned potential proposed, at 25 °C. Each species' form was chosen by ωB97M-V, allowing for outer waters, and so needn't be its lowest without them, or in another method. We found too few measured constants of this sort to check it. As a rough guide, this is the check of our binding constants. Against 553 binding constants that were measured, or follow from measured constants, ωB97M-V's values with no outer waters were 9.3 powers of ten off on average (185% of their mean size), with a mean error of +9.3."], "members": [{"member": "B", "note": "[B(OH)₃] + HF ⇌ [BF(OH)₂] + H₂O.", "ωB97M-V": 2.5, "PBE0-D3(BJ)": 2.3, "r²SCAN-D4": 2.9, "LC-ωPBE-D3(BJ)": 2.3, "CCSD(T)": 2.6}, {"member": "Sb", "note": "[Sb(OH)₃] + HF ⇌ [SbF(OH)₂(H₂O)].", "ωB97M-V": 5.3, "PBE0-D3(BJ)": 4.8, "r²SCAN-D4": 5.7, "LC-ωPBE-D3(BJ)": 5.2, "CCSD(T)": 3.6}], "agreement": {"margin": 0.5, "all methods": {"on_each_member's_sign": {"agree": 2, "disagree": 0}, "on_each_pair's_order": {"agree": 1, "disagree": 0}}, "PBE0-D3(BJ) against ωB97M-V": {"on_each_member's_sign": {"agree": 2, "disagree": 0}, "on_each_pair's_order": {"agree": 1, "disagree": 0}, "mean_difference": -0.35, "mean_absolute_difference_as_percent_of_the_mean_size": 9.0, "mean_absolute_difference_in_changes_between_members_as_percent_of_their_mean_size": 10.7}, "r²SCAN-D4 against ωB97M-V": {"on_each_member's_sign": {"agree": 2, "disagree": 0}, "on_each_pair's_order": {"agree": 1, "disagree": 0}, "mean_difference": 0.4, "mean_absolute_difference_as_percent_of_the_mean_size": 10.3, "mean_absolute_difference_in_changes_between_members_as_percent_of_their_mean_size": 0.0}, "LC-ωPBE-D3(BJ) against ωB97M-V": {"on_each_member's_sign": {"agree": 2, "disagree": 0}, "on_each_pair's_order": {"agree": 1, "disagree": 0}, "mean_difference": -0.15, "mean_absolute_difference_as_percent_of_the_mean_size": 3.8, "mean_absolute_difference_in_changes_between_members_as_percent_of_their_mean_size": 3.6}, "CCSD(T) against ωB97M-V": {"on_each_member's_sign": {"agree": 2, "disagree": 0}, "on_each_pair's_order": {"agree": 1, "disagree": 0}, "mean_difference": -0.8, "mean_absolute_difference_as_percent_of_the_mean_size": 23.1, "mean_absolute_difference_in_changes_between_members_as_percent_of_their_mean_size": 64.3}}}, {"quantity": "the product's shortest bond from the centre to that ligand, in Å", "methods_and_checks": ["B3LYP-D4 in C-PCM water, with no outer waters. Each species' form was chosen by ωB97M-V, allowing for outer waters, and so needn't be its lowest without them, or in another method."], "members": [{"member": "B", "note": "In [BF(OH)₂].", "B3LYP-D4": 1.351}, {"member": "Sb", "note": "In [SbF(OH)₂(H₂O)].", "B3LYP-D4": 2.021}]}]}